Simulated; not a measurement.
{"formula": "K2Sc2SnS6", "space_group": "C2/m", "property": "phonon spectrum", "method": {"name": "harmonic phonons by finite displacements in r²SCAN+rVV10", "program": "The DFT code for the forces and phonopy 4.13 for the interpolation, with our own scripts for the force constants and sums", "known_error": "In our tests of r²SCAN on insulators without moments, the highest optical frequency at Γ, without any longitudinal shift, was typically 1.3% from the measured one (91 crystals) and the entropy at 298 K 1.2% (62), with nine in ten within about 6 and 4%, but one soft polar mode was 30% too low."}, "notes": ["The force constants are from frozen waves at 6 distinct wavevectors, on a superlattice that is at least 12 Å across.", "The LO–TO splitting is from Born charges and ε∞ found by perturbation theory with r²SCAN.", "The optical frequencies at Γ are without the shift of the longitudinal modes.", "The sums over the modes are given whether or not the crystal survives to each temperature, and leave out anharmonicity and thermal expansion.", "An instability between the calculated wavevectors could be missed, as could a weak one to a uniform strain.", "The Debye temperature is that of a Debye spectrum with the same mean frequency, and can lie far from the usual one, which rests on the sound waves.", "The dispersion's lines are in the reciprocal axes of the conventional cell, and run from Γ up to the wave that doubles the primitive cell. A point with * is interpolated, which is least sure for the lowest branches, and can make a real mode imaginary. At ζ = 0 the longitudinal modes have their shift for that direction.", "Wavevectors q are in the reciprocal axes of the conventional cell. After ≡ comes the shortest equivalent one.", "The values leave out spin–orbit coupling.", "The remaining notes are on the crystal's structure and ground state.", "The gap in r²SCAN+rVV10 is typically 20 to 30% too narrow, by our tests."], "structure": {"cell": {"a": 6.482, "b": 11.248, "c": 7.751, "beta": 106.41}, "sites": [["K", "4g", 0, 0.168, 0], ["Sc", "4h", 0, 0.3326, 0.5], ["Sn", "2c", 0, 0, 0.5], ["S", "4i", 0.2644, 0, 0.3093], ["S", "8j", 0.2308, 0.1649, 0.692]], "relaxed_in": "r²SCAN+rVV10", "starting_structure": "a calculated one from the Alexandria database"}, "values": {"has_imaginary_modes": false, "highest_frequency_cm-1": 375, "optical_frequencies_at_gamma_cm-1": [94, 99, 100, 114, 114, 128, 134, 151, 162, 166, 177, 188, 207, 220, 221, 224, 231, 232, 238, 238, 246, 253, 272, 282, 288, 292, 295, 295, 302, 347], "highest_longitudinal_frequency_at_gamma_cm-1": 375, "frequencies_at_zone_boundary_cm-1": {"q = (0, 0, 1/2)": [41, 42, 72, 88, 89, 104, 112, 112, 127, 134, 158, 164, 165, 173, 188, 207, 219, 222, 224, 231, 231, 237, 240, 245, 254, 273, 282, 287, 293, 295, 296, 311, 374], "q = (1, 0, 0) ≡ (0, 1, 0)": [56, 76, 88, 88, 95, 104, 114, 115, 121, 123, 150, 151, 156, 161, 202, 203, 214, 219, 221, 230, 237, 244, 252, 258, 272, 287, 288, 288, 296, 302, 316, 320, 336], "q = (1/2, 1/2, 0)": [58, 79, 84, 99, 99, 100, 113, 115, 123, 127, 141, 142, 160, 175, 186, 202, 208, 220, 225, 231, 242, 242, 253, 257, 275, 284, 289, 290, 292, 302, 311, 318, 340], "q = (1, 0, 1/2) ≡ (0, 1, 1/2)": [64, 71, 85, 90, 100, 112, 112, 123, 123, 125, 130, 138, 168, 172, 196, 204, 213, 219, 222, 230, 240, 244, 250, 256, 272, 286, 287, 295, 297, 307, 313, 316, 323], "q = (1/2, 1/2, 1/2)": [66, 68, 85, 89, 95, 99, 112, 117, 129, 130, 135, 138, 155, 185, 194, 201, 210, 220, 226, 230, 239, 244, 253, 255, 276, 285, 288, 292, 292, 304, 312, 317, 330]}, "dispersion_cm-1": {"(ζ, 0, 0)": {"ζ = 0": [0, 0, 0, 95, 99, 100, 113, 114, 128, 134, 151, 164, 167, 177, 188, 207, 221, 224, 226, 231, 238, 238, 246, 252, 273, 282, 288, 290, 292, 295, 302, 342, 360], "ζ = 1/2*": [68, 73, 87, 90, 98, 99, 108, 115, 124, 134, 139, 143, 162, 184, 187, 201, 204, 215, 229, 232, 243, 250, 255, 262, 267, 274, 285, 287, 290, 295, 316, 321, 348], "ζ = 1": [56, 76, 88, 88, 95, 104, 114, 115, 121, 123, 150, 151, 156, 161, 202, 203, 214, 219, 221, 230, 237, 244, 252, 258, 272, 287, 288, 288, 296, 302, 316, 320, 336]}, "(0, ζ, 0)": {"ζ = 0": [0, 0, 0, 94, 99, 100, 113, 114, 128, 134, 154, 162, 166, 177, 188, 207, 220, 221, 231, 232, 238, 238, 246, 253, 272, 282, 288, 292, 293, 295, 302, 347, 353], "ζ = 1/2*": [30, 49, 76, 84, 92, 100, 115, 118, 127, 131, 137, 152, 162, 179, 198, 211, 213, 215, 225, 226, 239, 241, 251, 266, 266, 283, 291, 291, 297, 302, 305, 327, 348], "ζ = 1": [56, 76, 88, 88, 95, 104, 114, 115, 121, 123, 150, 151, 156, 161, 202, 203, 214, 219, 221, 230, 237, 244, 252, 258, 272, 287, 288, 288, 296, 302, 316, 320, 336]}, "(0, 0, ζ)": {"ζ = 0": [0, 0, 0, 94, 99, 100, 113, 114, 128, 134, 151, 164, 177, 188, 191, 207, 221, 221, 224, 231, 233, 238, 238, 246, 254, 273, 282, 288, 292, 295, 295, 302, 375], "ζ = 1/4*": [27, 27, 49, 92, 95, 100, 113, 113, 127, 134, 154, 164, 175, 180, 188, 207, 220, 222, 224, 231, 232, 237, 239, 246, 254, 273, 282, 288, 293, 295, 295, 307, 374], "ζ = 1/2": [41, 42, 72, 88, 89, 104, 112, 112, 127, 134, 158, 164, 165, 173, 188, 207, 219, 222, 224, 231, 231, 237, 240, 245, 254, 273, 282, 287, 293, 295, 296, 311, 374]}}, "density_of_states": {"bin_width_cm-1": 20, "percent_of_modes": [0, 1, 2, 4, 9, 8, 9, 5, 3, 5, 8, 10, 8, 6, 12, 6, 3, 1, 0]}, "mean_frequency_cm-1": 199, "mean_frequency_by_element_cm-1": {"K": 121, "Sc": 206, "Sn": 133, "S": 234}, "debye_temperature_of_the_mean_frequency_K": 382, "widest_gap_cm-1": 0, "zero_point_energy_meV_per_atom": 37.0, "vibrational_free_energy_meV_per_atom": {"50 K": 37, "100 K": 34, "200 K": 18, "298 K": -8, "600 K": -130, "1000 K": -351}, "vibrational_entropy_J_per_K_mol_atoms": {"50 K": 2.6, "100 K": 9.0, "200 K": 21.1, "298 K": 29.8, "600 K": 46.5, "1000 K": 59.0}, "isochoric_heat_capacity_J_per_K_mol_atoms": {"50 K": 5.5, "100 K": 13.5, "200 K": 20.7, "298 K": 22.9, "600 K": 24.4, "1000 K": 24.7}, "isochoric_specific_heat_at_298_K_J_per_g_K": 0.525, "mean_on_site_force_constant_N_per_m": {"K": 37, "Sc": 132, "Sn": 170, "S": 112}, "rms_displacement_along_one_axis_at_298_K_Å": {"K": 0.135, "Sc": 0.098, "Sn": 0.093, "S": 0.097}, "rms_displacement_along_one_axis_at_0_K_Å": {"K": 0.063, "Sc": 0.049, "Sn": 0.038, "S": 0.052}, "rms_displacement_by_axis_at_298_K_Å": {"K": {"a": 0.144, "b": 0.145, "c": 0.116}, "Sc": {"a": 0.088, "b": 0.09, "c": 0.113}, "Sn": {"a": 0.086, "b": 0.084, "c": 0.106}, "S": {"a": 0.094, "b": 0.094, "c": 0.102}}}, "ground_state": {"method": "r²SCAN+rVV10", "program": "dft", "energy_above_hull_meV_per_atom": 7, "magnetic_order": "none"}, "notes_on_the_results": {"notes": ["The zone's boundary is listed only where a wave doubles the cell. The softest mode there has 43% of its kinetic energy on S, 37% on Sn and 20% on Sc, and moves the atoms mostly along a. Sn moves furthest.", "The spectrum has no gap wider than 6 cm⁻¹."]}, "run_times": {"this_property": ["r²SCAN+rVV10 single point (11 atoms, 96 k-points): 33 s on 4 vCPUs (Intel Xeon).", "r²SCAN+rVV10 single point, 90 runs: from 6 s (11 atoms, 96 k-points) to 43 s (22 atoms, 48 k-points) on 16 vCPUs, summing to 34 min.", "r²SCAN DFPT permittivity and Born charges with their ground state (11 atoms, 80 k-points, further k-points of its own for the field's response): 43 s on 16 vCPUs (Intel Xeon).", "phonopy, phonon spectrum and thermal properties from given force constants (11 atoms): 4 s on 4 vCPUs (AMD EPYC).", "phonopy, phonon density of states from given force constants (11 atoms): 3 s on 4 vCPUs (AMD EPYC).", "phonopy, phonon dispersion from given force constants (11 atoms): 2 s on 4 vCPUs (AMD EPYC).", "Together these used 9.3 vCPU-hours."]}}